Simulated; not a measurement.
{"film": "amorphous In–Ga–Zn oxide (In:Ga:Zn = 3:2:1)", "defect": "a proton", "series": "Protons in whole cells of amorphous In–Ga–Zn oxides, from film to film", "method": "Plane-wave PAW DFT in our DFT code, at the one k-point (¼, ¼, ¼) and at the film's own fixed lattice. r²SCAN found the structures, with the middle of a smooth cutoff at 330 eV in the searches and then at 540 eV. HSE06, DD-PBE0 and HISS are single points at those structures, at 510 eV. DD-PBE0 has 1/ε∞ = 0.267 of exact exchange, by the film's calculated ε∞, and HISS is a double range-separated hybrid. An even number of electrons was relaxed without spin, and then tested for a lower magnetic state in r²SCAN, but not in the hybrids. \"HSE06, relaxed\" has each structure converged again in HSE06. The search alone was at the k-point (½, ½, ½). A site is named by the metals about its O in the perfect film. The proton was relaxed from three starts on every O, and from more on the lower ones, with no anneal of the film. The hydride was relaxed in holes throughout the cell, and again about the lowest. A minimum or a hop wasn't kept if its atoms that move over 0.5 Å are 20 or more, and form a chain across the cell, and so join their own images. A glass can relax for good when it's disturbed. So at low or limiting minima the defect was undone and the film relaxed, and any gain of over 0.05 eV was added back there, and at each minimum that is nearer to that film than to the first. That test can miss a gain, so a low site may still owe some of its depth to one. It can also find a gain that a form hadn't taken, which puts that form too high. At −1, H was also searched throughout the cell as a hydroxyl beside two electrons that metals trap, mostly by drawing two metals together as the O between them made way. That search was at (¼, ¼, ¼), and passed over any form whose undoing left the glass itself lower. Each such form has its own correction for images. It had no hops, so how fast it arises is unknown. Hops between those minima were then tried in rounds, the likeliest to carry the flow first, by nudged elastic bands or from guessed saddles, and each saddle was converged and relaxed down both sides. It gets the lesser of their gains, and lies no lower than either. A converged elastic band also joins its own ends, at its top, and a low one that failed to was run longer, with twice the images. A band can step over a narrow saddle or a gain, or pass through a minimum or a hop that spans the cell, and so may join its ends too low. The search paired only minima whose O lie within 3.5 Å in the perfect film, and tried at most two hops between two O. But the film can shift two O together, so a last stage also allowed pairs whose O lie further apart, and any hop that was guessed to be low. It tried those that were likely to lower the way across, in up to six rounds. The long-range barrier is the top of the lowest way that was found from a site to its own periodic image, over the cell's lowest site, without the zero-point energy. The diffusivity D is that of one defect in equilibrium on the whole periodic network, as the mean of three axes. The search aims at the lowest way in any direction, so D is often that of one channel, which repeats from cell to cell. Rates are from harmonic transition-state theory with quantum modes and no thermal expansion, times Skodje and Truhlar's tunnelling factor for a parabolic barrier. A prefactor is one saddle's rate divided by exp(−barrier/kT), so it includes the zero-point energy, which the barrier leaves out. Every method's rate has r²SCAN's prefactor, in which any other mode within 15 cm⁻¹ of zero counts as 15. The modes are the whole cell's, at the search's settings. A site's share of the time includes its vibrations' free energy, and a rate from the lowest site counts only for that site's share. Only the sites and saddles that matter most were converged at 540 eV, and have their own hybrids and modes. The rest keep the search's energies, moved as those moved on average, though a hybrid can reorder them by a few tenths of an eV. A linear fit of ours, of the hybrids' energies to interatomic distances, then picked any further minima of charge +1 that a hybrid might put under the lowest, and up to three of those were converged too. One was passed over if it lay in another relaxed film, or if its own or a neighbour's undoing showed a gain in r²SCAN, or by that fit one of over half its depth in a hybrid. No value is the fit's. It also picked saddles to converge, where their assumed heights made a hybrid's way across seem too low or too high. A step's free energy is never taken as lower than that of either end. Where unconverged minima more than halved D in that way, the weightiest were converged too. A missed hop would make D too low, and a missed deeper site too high. A real film also has rarer and deeper sites than one cell, and other defects that trap, so fewer defects should move more slowly there. A formation energy has the Fermi level at the same method's conduction edge, with the atoms at rest, counts O from ½O₂ and H from ½H₂, and has Kumagai and Oba's correction for a charge's images, as the mean over the cell's converged structures at that charge. The level is the Fermi level at which the lowest forms that were found at the two charges tie, wherever they lie in the cell. It's counted from that edge, so one in the gap is negative. D at the edge is for the Fermi level at the conduction edge, if the proton freely becomes the cell's lowest hydride or, where that was searched, its lowest hydroxyl beside two trapped electrons, which are assumed not to move. It counts H's own three modes in each. A hydride can in fact hop, which may raise it by several decades where the (+1/−1) level is in the gap, while a lower form at −1 would lower it. In, Ga and Zn count as bonded to O within 2.65, 2.35 and 2.5 Å, and to H within 2.45, 2.2 and 2.25. A bond to O is broken or made if it passes that by 0.15 Å on both sides.", "film's_making": "The film is modelled by 8 cubic, periodic and stoichiometric cells of 174 atoms, with no surface and no hydrogen of their own. A learned potential cooled each from a melt, at 10 K/ps from 1,900 to 700 K, at no pressure. r²SCAN relaxed the cells to zero pressure, though a cube keeps a shear stress of about 1 GPa, and aged them: it put a vacancy (neutral, and +2) or a proton at each O, or a hydride beside each metal atom, relaxed, undid that and relaxed again, and kept any form that was over 0.04 eV lower with no O–O or metal–metal bond. A wider search can still find lower ones. A sputtered or ALD film isn't made so, and its structure may differ.", "known_errors": "In six cells of different compositions, r²SCAN's search went on with more starts at every O and about 70% more hops, but within its limits on which minima it pairs. That moved the barrier by at most 0.04 eV (3%), and D at 300 °C by at most 0.4 of a decade. An anneal by a learned potential, of 32 ps at up to 900 K, then led to a deeper site in two, by 0.12 and 0.18 eV (9 and 15% of the barrier, and about a decade in D), or in all six, by up to 0.5, if changes that span the cell count. In 14 cells the lowest site and the two weightiest saddles were converged again in a cell eight times as large, in r²SCAN at the lower cutoff and with no new search. The heights of 27 saddles moved by 0.12 eV (root mean square; 9% of the mean barrier), and by up to 0.3, while 1 didn't converge. None of those cells was of lowered density. Some of a site's depth in a hybrid may be a gain of the film's that r²SCAN lacks. The remaining tests were of single hops in such films. At the full cutoff and with opposite finite differences, 12 hops' r²SCAN prefactors moved by 0.08 of a decade (root mean square; 20%), but the harmonic approximation itself wasn't tested. At the same structures, 31 r²SCAN barriers differed in VASP by 0.05 eV (root mean square; 6%). Against the RPA at the same structures, 36 barriers of defects with H were on average 12% lower in r²SCAN, and 7 to 8% in HSE06 and DD-PBE0, while HISS's scattered by 12%. For 24 of bare vacancies, the root mean square difference was 5% in HSE06 and DD-PBE0, 10% in r²SCAN and 14% in HISS.", "lab_check": "For H⁺ in crystalline In₂O₃, HSE06's diffusivity at 450 °C was 6 times the measured one, within our bar of 30 times, but its activation energy was 44% (0.21 eV) too high, which misses our bar of 25%. In amorphous InGaZnO₄, HSE06's diffusivity (a geometric mean of eight cells) was off from four measured ones by a factor of 12 (from the logarithms' root mean square), within the bar of 30, being about 12 times too low at 100 °C and 19 times too high at 400. Its activation energy was 54% (0.44 eV) over the slope through those four, which misses the bar of 25%, and the other methods' were 46 to 68% over. The search was widened after the first comparison, in which HSE06 had a factor of 14 and 61%. The four are from one study, by way of a later paper's figure, of films rich in H whose ratio we took to be 1:1:1, and don't lie on one line: deuterium's slope up to 200 °C is 0.89 eV, and H's from 300 °C is 1.29. In crystalline ZnO, where we set no bar as measured slopes disagree, HSE06's diffusivity at 300 °C was about 85 times two measured ones, which traps may lower. Models of films' anneals and transistors' drift that were built on like calculations have missed their tests against measurements.", "cell": {"name": "cell 5", "atoms": "In36 Ga24 Zn12 O102", "side_Å": 12.98, "film's_density_g/cm³": 6.15, "defects_per_cm³": "5e+20"}, "search": "456 relaxations and 375 tried hops (15 of them in the last stage) gave 354 minima and 253 saddles that were kept. Of those, 9 sites and 15 tops were converged at 540 eV and kept, which in r²SCAN at 300 °C have 85% of the defect's time and 75% of the resistance. The main ones are given.", "lowest_sites": [{"site": "O 171 (InGaZn)", "hydrogen": [{"nearest_O_Å": 0.972, "next_O_Å": 1.97, "between_those_O_Å": 2.92, "nearest_O's_metals": "Zn at 1.95 Å (4 O), Ga at 1.99 Å (5 O)", "Bader_charge_e": 0.57}], "film's_change": {"furthest_move": "O by 0.56 Å", "move_over_0.5_Å": "1 O", "bonds_broken": "1 In–O", "bonds_made": "1 Ga–O"}, "over_the_lowest_eV": {"r²SCAN": 0.0, "HSE06": 0.0, "DD-PBE0": 0.0, "HISS": 0.05, "HSE06, relaxed": 0.0}, "share_of_the_defect's_time_in_r²SCAN": {"100 °C": "2%", "400 °C": "1%"}}, {"site": "O 74 (In2Ga)", "hydrogen": [{"nearest_O_Å": 0.977, "next_O_Å": 2.02, "between_those_O_Å": 2.96, "nearest_O's_metals": "Ga at 2.08 Å (6 O), In at 2.22 Å (6 O), In at 2.29 Å (6 O)", "Bader_charge_e": 0.6}], "film's_change": {"furthest_move": "Ga by 0.75 Å", "move_over_0.5_Å": "1 Ga and 3 O", "bonds_broken": "1 In–O, 2 Ga–O and 1 Zn–O", "bonds_made": "1 In–O and 2 Ga–O"}, "over_the_lowest_eV": {"r²SCAN": 0.01, "HSE06": 0.14, "DD-PBE0": 0.16, "HISS": 0.29, "HSE06, relaxed": 0.12}, "share_of_the_defect's_time_in_r²SCAN": {"100 °C": "18%", "400 °C": "12%"}, "notes": ["Converging it again in HSE06 moved an atom by 0.4 Å, to the same structure as another site, so the two count once in relaxed HSE06."]}, {"site": "O 74 (In2Ga)", "hydrogen": [{"nearest_O_Å": 0.977, "next_O_Å": 2.03, "between_those_O_Å": 2.97, "nearest_O's_metals": "Ga at 2.08 Å (6 O), In at 2.22 Å (6 O), In at 2.30 Å (6 O)", "Bader_charge_e": 0.59}], "film's_change": {"furthest_move": "Ga by 0.75 Å", "move_over_0.5_Å": "1 Ga and 1 O", "bonds_broken": "1 In–O and 2 Ga–O", "bonds_made": "2 Ga–O"}, "over_the_lowest_eV": {"r²SCAN": 0.01, "HSE06": 0.14, "DD-PBE0": 0.15, "HISS": 0.28, "HSE06, relaxed": 0.12}, "share_of_the_defect's_time_in_r²SCAN": {"100 °C": "25%", "400 °C": "17%"}}, {"site": "O 74 (In2Ga)", "hydrogen": [{"nearest_O_Å": 0.98, "next_O_Å": 1.98, "between_those_O_Å": 2.92, "nearest_O's_metals": "Ga at 2.07 Å (6 O), In at 2.22 Å (6 O), In at 2.29 Å (6 O)", "Bader_charge_e": 0.6}], "film's_change": {"furthest_move": "Ga by 0.74 Å", "move_over_0.5_Å": "1 Ga", "bonds_broken": "1 Ga–O", "bonds_made": "1 Ga–O"}, "over_the_lowest_eV": {"r²SCAN": 0.03, "HSE06": 0.16, "DD-PBE0": 0.17, "HISS": 0.3, "HSE06, relaxed": 0.15}, "share_of_the_defect's_time_in_r²SCAN": {"100 °C": "28%", "400 °C": "25%"}}, {"site": "O 124 (In3)", "hydrogen": [{"nearest_O_Å": 1.001, "next_O_Å": 1.72, "between_those_O_Å": 2.7, "nearest_O's_metals": "In at 2.20 Å (6 O), In at 2.21 Å (5 O)", "Bader_charge_e": 0.61}], "film's_change": {"furthest_move": "O by 0.79 Å", "move_over_0.5_Å": "2 O and 1 In", "bonds_broken": "1 In–O and 1 Zn–O", "bonds_made": "1 In–O"}, "over_the_lowest_eV": {"r²SCAN": 0.05, "HSE06": 0.04, "DD-PBE0": 0.02, "HISS": 0.0, "HSE06, relaxed": 0.01}, "share_of_the_defect's_time_in_r²SCAN": {"100 °C": "1%", "400 °C": "1%"}}], "lowest_way_across_in_r²SCAN": {"steps": 20, "sites": "O 97 (In3Zn), O 146 (In2Ga), O 167 (InGaZn), O 121 (In2Ga), O 169 (In2Ga), O 153 (In3Ga), O 80 (In3), O 160 (GaZn2), O 97 (In3Zn)"}, "limiting_steps": [{"step": "the proton moves to another O", "top": "a saddle", "sites": ["InGa2Zn", "In2GaZn"], "H_moves_Å": 1.65, "film's_change": {"furthest_move": "O by 0.48 Å", "bonds_made": "1 Zn–O"}, "hydrogen": [{"nearest_O_Å": 1.224, "next_O_Å": 1.27, "between_those_O_Å": 2.45, "nearest_O's_metals": "Ga at 1.95 Å (6 O), In at 2.27 Å (6 O), In at 2.35 Å (6 O), Zn at 2.41 Å (6 O)", "Bader_charge_e": 0.6}], "atoms_within_3.5_Å_of_the_moving_H_xyz": "H 0.00 0.00 0.00; O 0.83 -0.01 -0.90; O -0.86 0.45 0.82; Zn 1.15 1.68 0.79; Ga -1.57 1.65 -0.48; Ga -0.27 -0.85 -2.27; O -1.89 0.44 -1.84; O -0.05 2.68 -0.56; O -1.20 -2.21 -1.31; O 2.44 0.37 1.61; O 1.80 -2.43 0.17; Ga 2.11 -1.45 1.67; In 1.35 1.95 -2.07; In -2.47 -0.47 1.97; In 2.57 -1.37 -1.43; O 0.64 -1.94 2.65", "imaginary_wavenumber_cm⁻¹": 1134, "over_the_lowest_site_eV": {"r²SCAN": 0.98, "HSE06": 1.05, "DD-PBE0": 1.06, "HISS": 1.14, "HSE06, relaxed": 1.04}, "prefactor_from_r²SCAN's_lowest_site_THz": {"100 °C": 1100.0, "200 °C": 370.0, "300 °C": 200.0, "400 °C": 130.0}, "share_of_the_network's_resistance_in_r²SCAN": {"100 °C": "44%", "400 °C": "20%"}, "sets_the_barrier_in": ["HISS"]}, {"step": "the proton turns on its O", "top": "a saddle", "sites": ["In2Ga"], "H_moves_Å": 2.3, "film's_change": {"furthest_move": "O by 0.40 Å"}, "hydrogen": [{"nearest_O_Å": 0.963, "next_O_Å": 2.17, "between_those_O_Å": 2.65, "nearest_O's_metals": "Ga at 1.89 Å (4 O), In at 2.15 Å (6 O)", "Bader_charge_e": 0.54}], "atoms_within_3.5_Å_of_the_moving_H_xyz": "H 0.00 0.00 0.00; O 0.89 0.30 -0.20; O -0.56 0.71 1.98; Ga 1.14 1.24 1.43; In -0.93 -1.22 -1.81; Zn -1.79 -0.80 1.45; O 0.79 -1.80 1.63; O -1.78 -2.01 -0.01; O 0.65 -2.34 -1.20; In 1.38 1.31 -2.04; O -2.36 0.30 -1.84; O -0.22 2.62 -1.54; Ga 2.55 -1.31 1.16; O -0.05 0.27 -3.21; O 2.73 0.43 1.84; In 0.12 -3.42 0.45; O 1.28 3.03 1.15", "imaginary_wavenumber_cm⁻¹": 371, "over_the_lowest_site_eV": {"r²SCAN": 0.87, "HSE06": 0.94, "DD-PBE0": 0.95, "HISS": 1.06, "HSE06, relaxed": 0.94}, "prefactor_from_r²SCAN's_lowest_site_THz": {"100 °C": 39.0, "200 °C": 37.0, "300 °C": 37.0, "400 °C": 36.0}, "share_of_the_network's_resistance_in_r²SCAN": {"100 °C": "33%", "400 °C": "13%"}}, {"step": "the proton turns on its O", "top": "a saddle", "sites": ["In2Ga"], "H_moves_Å": 1.78, "film's_change": {"furthest_move": "O by 0.83 Å", "move_over_0.5_Å": "1 O"}, "hydrogen": [{"nearest_O_Å": 0.979, "next_O_Å": 2.1, "between_those_O_Å": 2.99, "nearest_O's_metals": "Ga at 1.90 Å (4 O), In at 2.33 Å (6 O)", "Bader_charge_e": 0.58}], "atoms_within_3.5_Å_of_the_moving_H_xyz": "H 0.00 0.00 0.00; O 0.31 -0.81 -0.45; O -0.69 1.98 -0.11; Ga -1.23 -0.88 -1.56; O -0.34 -0.14 2.23; In 0.51 1.77 1.68; In 2.57 -0.52 0.01; O 2.28 1.39 0.59; O -2.67 -0.09 -0.80; O -0.40 -0.42 -3.12; In 0.58 -2.01 2.65; O 2.39 -0.92 2.38", "imaginary_wavenumber_cm⁻¹": 340, "over_the_lowest_site_eV": {"r²SCAN": 1.02, "HSE06": 0.99, "DD-PBE0": 0.97, "HISS": 0.94, "HSE06, relaxed": 0.98}, "prefactor_from_r²SCAN's_lowest_site_THz": {"100 °C": 33.0, "200 °C": 35.0, "300 °C": 36.0, "400 °C": 37.0}, "share_of_the_network's_resistance_in_r²SCAN": {"100 °C": "3%", "400 °C": "8%"}}, {"step": "the proton turns on its O", "top": "a saddle", "sites": ["In3Zn"], "H_moves_Å": 2.03, "film's_change": {"furthest_move": "O by 1.00 Å", "move_over_0.5_Å": "1 O", "bonds_broken": "1 In–O and 1 Zn–O", "bonds_made": "1 Zn–O"}, "hydrogen": [{"nearest_O_Å": 0.979, "next_O_Å": 1.98, "between_those_O_Å": 2.8, "nearest_O's_metals": "In at 2.18 Å (6 O), In at 2.28 Å (6 O), Zn at 2.44 Å (5 O)", "Bader_charge_e": 0.56}], "atoms_within_3.5_Å_of_the_moving_H_xyz": "H 0.00 0.00 0.00; O -0.54 0.81 -0.07; O 1.32 -0.81 1.24; Zn -1.35 -1.16 -1.26; In 1.35 1.43 1.05; O 1.90 1.29 -0.99; In -2.32 0.84 1.18; O -2.85 -0.84 -0.04; O -1.48 -0.56 2.58; O -1.06 -0.30 -2.88; O -0.75 -2.95 -0.68; O -0.10 2.11 2.47; In 0.21 -1.87 2.75; Ga 3.16 -0.92 1.00", "imaginary_wavenumber_cm⁻¹": 228, "over_the_lowest_site_eV": {"r²SCAN": 0.96, "HSE06": 1.02, "DD-PBE0": 1.02, "HISS": 1.08, "HSE06, relaxed": 1.01}, "prefactor_from_r²SCAN's_lowest_site_THz": {"100 °C": 7.9, "200 °C": 7.9, "300 °C": 7.9, "400 °C": 7.8}, "share_of_the_network's_resistance_in_r²SCAN": {"100 °C": "2%", "400 °C": "4%"}, "sets_the_barrier_in": ["r²SCAN", "HSE06", "DD-PBE0", "HSE06, relaxed"]}], "long-range_barrier_eV": {"r²SCAN": 0.96, "HSE06": 1.02, "DD-PBE0": 1.02, "HISS": 1.14, "HSE06, relaxed": 1.01}, "its_range_across_methods": {"eV": 0.18, "percent_of_their_mean": 17}, "that_barrier_plus_the_lowest_site's_formation_energy_eV": {"r²SCAN": -0.02, "HSE06": 0.14, "DD-PBE0": 0.5, "HISS": 0.54, "HSE06, relaxed": 0.17}, "level_(+1/−1)_between_the_lowest_forms,_with_H⁻_alone_at_−1,_from_the_conduction_edge_eV": {"r²SCAN": 1.09, "HSE06": 0.95, "DD-PBE0": 0.58, "HISS": 0.56, "HSE06, relaxed": 0.92}, "that_level_with_the_lower_of_H⁻_and_a_hydroxyl_beside_two_trapped_electrons_eV": {"r²SCAN": 0.7, "HSE06": 0.52, "DD-PBE0": 0.15, "HISS": 0.15, "HSE06, relaxed": 0.48}, "methods_agree_on_that_one's_sign": true, "diffusivity": {"100 °C": {"log10_of_D_in_cm²/s": {"r²SCAN": -14.4, "HSE06": -14.1, "DD-PBE0": -14.3, "HISS": -15.4, "HSE06, relaxed": -14.2}, "range_in_decades": 1.3, "log10_of_D_at_the_edge": "the same", "proton's_over_deuteron's_in_r²SCAN": 3.5}, "200 °C": {"log10_of_D_in_cm²/s": {"r²SCAN": -12.0, "HSE06": -11.7, "DD-PBE0": -11.7, "HISS": -12.5, "HSE06, relaxed": -11.7}, "range_in_decades": 0.8, "log10_of_D_at_the_edge": "the same", "proton's_over_deuteron's_in_r²SCAN": 2.5}, "300 °C": {"log10_of_D_in_cm²/s": {"r²SCAN": -10.3, "HSE06": -10.1, "DD-PBE0": -10.1, "HISS": -10.6, "HSE06, relaxed": -10.1}, "range_in_decades": 0.5, "log10_of_D_at_the_edge": "the same", "proton's_over_deuteron's_in_r²SCAN": 2.1}, "400 °C": {"log10_of_D_in_cm²/s": {"r²SCAN": -9.2, "HSE06": -8.9, "DD-PBE0": -9.0, "HISS": -9.3, "HSE06, relaxed": -9.0}, "range_in_decades": 0.3, "log10_of_D_at_the_edge": "the same", "proton's_over_deuteron's_in_r²SCAN": 1.9}}, "Arrhenius_fit_of_D": {"activation_energy_eV": {"r²SCAN": 0.87, "HSE06": 0.86, "DD-PBE0": 0.88, "HISS": 1.01, "HSE06, relaxed": 0.87}, "log10_of_D0_in_cm²/s": {"r²SCAN": -2.7, "HSE06": -2.5, "DD-PBE0": -2.4, "HISS": -1.7, "HSE06, relaxed": -2.5}}, "notes": ["The defect was undone at 51 minima of charge +1, and the film gained under 0.05 eV at each."], "run_times": ["rough r²SCAN relaxations of a search, in our DFT code, 53 runs (174 atoms): 35 to 322 s each on 4 vCPUs (AMD EPYC, Intel Xeon).", "rough r²SCAN searches for saddles, from guesses or nudged elastic bands, with their descents, in our DFT code, 182 runs (175 atoms): 108 to 3,698 s each on 4 vCPUs (AMD EPYC, Intel Xeon).", "rough r²SCAN nudged elastic bands with twice the images, and their saddles and descents, in our DFT code (175 atoms): 545 s on 8 vCPUs (AMD EPYC).", "rough r²SCAN searches for saddles, from guesses or nudged elastic bands, with their descents, in our DFT code, 15 runs (175 atoms): 123 to 714 s each on 8 vCPUs (AMD EPYC, Intel Xeon).", "rough r²SCAN relaxations of a search, in our DFT code, 4 runs (174 atoms): 36 to 63 s each on 8 vCPUs (Intel Xeon).", "r²SCAN relaxation and single point, in our DFT code, 9 runs (175 atoms): 182 to 371 s each on 8 vCPUs (AMD EPYC, Intel Xeon).", "single points in HSE06, DD-PBE0, HISS, with the search for lower states, in our DFT code, 22 runs (175 atoms): 42 to 75 s each on one H100.", "HSE06 relaxation and single point, in our DFT code, 7 runs (175 atoms): 25 to 30 s each on one H100.", "the whole cell's rough r²SCAN force constants, by finite differences, in our DFT code, 18 runs (175 atoms): 145 to 200 s each on one H100.", "r²SCAN saddle search and single point, in our DFT code, 15 runs (175 atoms): 217 to 819 s each on 8 vCPUs (AMD EPYC, Intel Xeon).", "HSE06 saddle search and single point, in our DFT code, 15 runs (175 atoms): 31 to 45 s each on one H100.", "single points in HSE06, DD-PBE0, HISS, with the search for lower states, in our DFT code, 2 runs (175 atoms): 1,376 to 1,927 s each on 16 vCPUs (Intel Xeon).", "HSE06 relaxation and single point, in our DFT code, 2 runs (175 atoms): 856 to 1,835 s each on 16 vCPUs (Intel Xeon).", "the whole cell's rough r²SCAN force constants, by finite differences, in our DFT code, 6 runs (175 atoms): 10,853 to 11,098 s each on 4 vCPUs (AMD EPYC).", "the molecule H₂ in each method, in our DFT code (2 atoms): 179 s on 8 vCPUs (AMD EPYC)."]}